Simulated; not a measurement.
{"formula": "Pd2ZnIn2", "space_group": "P-3m1", "property": "optical response and colour of a metal", "method": {"name": "r²SCAN", "program": "dft", "known_error": "In our tests on 21 metals, its reflectance near 633 nm missed the measured one by 4 percentage points in the median, but by 19 to 28 in copper, TiN and AuAl₂, and in an earlier test by 38 in VN."}, "notes": ["The spectrum is that of independent particles, without local fields or spin–orbit coupling. The free electrons' damping isn't calculated, but taken as 0.1 eV. The transitions between bands are smeared by 0.1 eV, and their lifetimes, which would smooth peaks and dips, are left out.", "A reflectance is a flat surface's at normal incidence, and the colour is that of its mirror reflection in daylight. They and ε are means over polarisations. The film is free-standing and has that mean ε, and the sunlight is AM1.5G. The sphere is far smaller than the wavelength, and a value for a range is a mean over photon energy. The dip is the lowest clear local minimum from 390 to 750 nm, and its place is only rough.", "The lowest plasmon is taken as the first energy at which ε₁ rises through zero with an ε₂ under 2, or under 5 if that zero is sharp. The strongest peak of energy loss can lie far higher. Over 8 eV ε₁ often grazes zero, so the plasmon can be many eV wide, and another zero could have counted. Its energy hasn't been tested against measurement."], "values": {"unscreened_plasma_energy_of_free_electrons_eV": 6.58, "least_unscreened_plasma_energy_over_polarisations_eV": 6.04, "polarisation_of_plasmon_and_onset": "across c", "lowest_plasmon_eV": 12.35, "interband_onset_eV": null, "reflectance_percent": {"450 nm": 54, "550 nm": 50, "633 nm": 47, "650 nm": 46}, "permittivity_at_633_nm": {"ε1": -0.5, "ε2": 11}, "dip_in_reflectance": {"wavelength_nm": 670, "reflectance_percent": 45}, "interband_ε2": {"0.5 eV": 40, "0.75 eV": 19, "1 eV": 15, "1.25 eV": 9.9, "1.5 eV": 8.8, "2 eV": 11, "3 eV": 14, "5 eV": 5.8}, "plasmonic_quality_−ε1/ε2_at_633_nm": 0.04, "colour_CIELAB": {"L*": 76, "a*": -1, "b*": -4, "C*": 4}, "sunlight_absorbed_by_an_opaque_piece_percent": 36, "daylight_through_a_10_nm_film_percent": 31, "width_of_hyperbolic_range_eV": 0.0, "absorption_of_a_small_sphere_in_water_um2_per_um3": {"400 to 700 nm": 17, "700 to 1350 nm": 8.3}, "mean_interband_ε2_from_800_to_2500_nm": 17}, "structure": {"cell": {"a": 4.363, "c": 5.587}, "sites": [["Pd", "2d", "1/3", "2/3", 0.145], ["Zn", "1a", 0, 0, 0], ["In", "2d", "1/3", "2/3", 0.6488]], "relaxed_in": "r²SCAN", "starting_structure": "a guess, made by putting other elements into a known structure and scaling its cell"}, "ground_state": {"method": "r²SCAN", "program": "dft", "energy_above_hull_meV_per_atom": 15, "magnetic_order": "none"}, "notes_on_the_results": {"notes": ["The free electrons' plasma energy is 6.58 eV (6.8 across c and 6.0 along c). The plasmon is given for light polarised across c, where the crystal conducts best. That polarisation's ε₁ first rises through zero at 4.56 eV, but with an ε₂ of 4.8 that is too damped to count as a plasmon. With such a loss a zero counts only if its width is under a fifth of its energy, and this one's width is 2.53 eV. The lowest zero that is sharp, or has little loss, is the plasmon at 12.35 eV. By axis, the lowest plasmons are: none under 8 eV (a zero at 4.56 eV is too damped) across c and 1.79 eV along c.", "Up to 8 eV, the mean ε₂ of the transitions between bands has local peaks of 39 at 0.5 eV, 16 at 2.5 eV and 6.6 at 5.3 eV. For light polarised across c, the ε₂ of the transitions between bands is already over 1 at 0.3 eV, the lowest energy that is looked at, so no onset is given. A clear window, in which it stays under 1 just above the plasmon, is looked for only where the plasmon lies under 5 eV.", "At 633 nm, by axis, ε is −4.6 + 14i across c and 7.7 + 6.4i along c. Depending on the polarisation, it reflects 56% across c and 30% along c, a contrast of 26 points.", "Between 0.5 and 5 eV, a small sphere of it in water absorbs with its most prominent peak at 4.32 eV, where its cross-section for each volume is 81 μm² per μm³ and ε is −2.9 + 5.5i for the polarisation that absorbs most. The sphere's plasmon needs ε₁ near −3.5 and a small ε₂.", "From 1.79 eV to 2.70 eV, ε₁ is negative for one polarisation and positive for another, and that is the widest of several such stretches. But to count as hyperbolic it has to be larger in size than ε₂ in both, and no such range is 0.05 eV wide. Within that stretch it comes nearest at 1.92 eV, where ε is −4.8 + 14i across c and 6.1 + 5.4i along c."]}, "run_times": {"this_property": ["r²SCAN single point with independent-particle optics (5 atoms, 800 k-points, 76 bands, k·p interpolation between the k-points): 59 s on 4 vCPUs (AMD EPYC)."]}}